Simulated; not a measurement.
{"formula": "AgCd2InSe4", "space_group": "I-42m", "property": "point defect", "of": {"defect": "In on Cd's site"}, "method": {"name": "DD-RSH-CAM supercell at one k-point, with the atoms held where r²SCAN+rVV10 left them after a search in PBEsol, and corrected for its size", "program": "VASP 6.6.1, with our DFT code for the band gap and the permittivities, and pydefect 0.10.1 for the correction", "known_error": "This sort of defect wasn't checked systematically, but donors' levels deeper than 0.1 eV were 0.4 eV from measured ones on average, and anion vacancies' 0.2 eV."}, "notes": ["Charges from +1 to −1 were calculated, in a supercell of 48 atoms whose images lie 11.4 Å apart. There, at one mean-value k-point, away from Γ, VASP relaxed ten defect structures with PBEsol, and then, with r²SCAN+rVV10, the best at each charge that the defect held. A relaxation stops, often at its first step in the second functional, once it is predicted to gain under 4 meV more in the first or 8 meV in the second, and that gain is counted. One that runs out of steps may have up to 50 meV left. The size correction (after Kumagai and Oba) uses a static permittivity of 10.4 to 10.6 by axis.", "Only the nearest neighbours are listed, so longer bonds may be left out.", "A shallow level's depth isn't the hybrid's own, since the model takes its mass and permittivity from the study in r²SCAN.", "The remaining notes are on the crystal's structure and ground state.", "r²SCAN+rVV10 puts Cu's and Ag's filled d levels too high, so such a compound's gap is typically 0.6 to 1.1 eV too narrow, and can close."], "values": {"host_band_gap_eV": 1.64, "stable_charges": [1, 0], "transition_levels": [{"charges": "+1/0", "above_valence_band_eV": 1.63, "below_conduction_band_eV": 0.01, "kind": "shallow donor"}]}, "structure": {"cell": {"a": 6.115, "c": 11.978}, "sites": [["Ag", "2a", 0, 0, 0], ["Cd", "4d", 0, 0.5, 0.25], ["In", "2b", 0, 0, 0.5], ["Se", "8i", 0.2468, 0.2468, 0.3769]], "relaxed_in": "r²SCAN+rVV10", "starting_structure": "a calculated one from the Alexandria database"}, "ground_state": {"method": "r²SCAN+rVV10", "program": "our DFT code", "energy_above_hull_meV_per_atom": 1, "magnetic_order": "none"}, "notes_on_the_results": {"notes": ["VASP then ran DD-RSH-CAM on two of the defect's structures and on the perfect cell, with the atoms held. Those are the states that were stable in r²SCAN or might become so, and the hybrid hasn't tested any other charge. The valence-band top is the perfect cell's highest level, moved by r²SCAN's step from its k-point to the true top, and the gap of 1.6 eV is DD-RSH-CAM's by our DFT code. DD-RSH-CAM's share of exact exchange falls from 100% at short range to 14% at long range, which is the inverse of the crystal's electronic permittivity, and is half way between at 0.4 Å.", "As the Fermi level rises through the gap, the defect's charge goes from +1 to 0. (+1/0) is shallow: no deeper state of its electron was found, and a hydrogen-like model with a calculated band mass of 0.1 free-electron masses binds it by roughly 0.013 eV. No negative state was found to be stable in the gap.", "Counting from the valence-band top, the study from r²SCAN+rVV10's energies, in HSE06's gap of 1.2 eV, has (+1/0) shallow, about 0.013 eV from the conduction-band bottom by a hydrogen-like model.", "At a charge of +1, it has 4 Se at 2.60 Å, where Cd had 4 Se at 2.64 Å.", "At a charge of −1 the extra electrons spread widely from each of the search's usual starting structures that settled in PBEsol, whose conduction band lies too low. So four distorted starting structures were relaxed again at a k-point where that band lies 0.62 eV higher. The lowest structure that kept those electrons localised was relaxed in r²SCAN+rVV10 at the usual k-point, and kept them there too."]}, "run_times": {"this_property": ["Our DFT code, r²SCAN DFPT permittivity and Born charges with their ground state (8 atoms, 200 k-points, further k-points of its own for the field's response): 26 s on 16 vCPUs (AMD EPYC).", "Our DFT code, RPA@r²SCAN dielectric matrix at one q-point with its ground state (8 atoms, 4 k-points, 934 empty bands, 150 eV screening cutoff): 12 s on 16 vCPUs (AMD EPYC).", "Our DFT code, DD-RSH-CAM single point (8 atoms, 75 k-points): 25 s on 16 vCPUs (AMD EPYC).", "Our DFT code, r²SCAN single point, 2 runs (8 atoms): 6 s (75 k-points) and 12 s (200 k-points) on 4 vCPUs (Intel Xeon 6975P-C).", "Our DFT code, r²SCAN single point with band energies, 3 runs (8 atoms): from 8 s (75 k-points, bands at 4 k-points) to 14 s (5×5×5 k-mesh, bands at 70 k-points) on 4 vCPUs, summing to 31 s.", "Our DFT code, HSE06 single point (8 atoms, 75 k-points): 36 s on 16 vCPUs (AMD EPYC).", "Our DFT code, r²SCAN DFPT Γ-point phonons, permittivity and Born charges with their ground state (8 atoms, 200 k-points, further k-points of its own for the field's response): 4.3 min on 4 vCPUs (Intel Xeon 6975P-C).", "pydefect, finite-size charge corrections, 12 runs: 2 to 3 s each on 4 vCPUs, summing to 25 s.", "Its runs, timed or not, include those on the perfect crystal, and the semilocal search for the defect's structures."]}}